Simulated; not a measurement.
{"formula": "KAuI3", "space_group": "P2_1/c", "property": "band gap", "method": {"name": "HSE06, without phonons or spin–orbit coupling, but for the values that name the coupling", "program": "dft", "known_error": "In our one test on a compound with trivalent Cu, Ag or Au, the mixed-valent AgO, HSE06's gap was a few tenths of an eV narrower than the measured one, though it often overstates other metals' gaps between d levels."}, "notes": ["HSE06's band edges were sought on its k-mesh, at points where the ground state's bands lie at or near their edges, and where its own levels pointed to a narrower gap. So a place that symmetry doesn't fix is usually taken from those bands, and is only rough.", "The change that spin–orbit coupling makes to the gap is from HSE06 made self-consistent with it.", "Coordinates of k are in the reciprocal axes of the conventional cell."], "caution": "The crystal's structure or ground state is in some doubt; see the notes after the results.", "structure": {"cell": {"a": 7.21, "b": 9.223, "c": 13.243, "beta": 121}, "sites": [["K", "4e", 0.1865, 0.1176, 0.7482], ["Au", "2a", 0, 0, 0], ["Au", "2d", 0.5, 0, 0.5], ["I", "4e", 0.1655, 0.1628, 0.4658], ["I", "4e", 0.2641, 0.6555, 0.4644], ["I", "4e", 0.3422, 0.5067, 0.7652]], "relaxed_in": "r²SCAN+rVV10", "starting_structure": "a measured one from the Crystallography Open Database"}, "values": {"band_gap_eV": 0.85, "gap_type": "indirect, but nearly direct", "valence_top_at": "near k = (0.32, 0.24, 0.18)", "conduction_bottom_at": "zone-boundary point k = (0.5, 0, 0)", "least_direct_gap_eV": 0.87, "least_direct_gap_at": "near k = (0.38, 0.2, 0.12)", "band_gap_with_spin_orbit_eV": 0.69, "gap_type_with_spin_orbit": "direct, or nearly so", "least_direct_gap_with_spin_orbit_eV": 0.69}, "ground_state": {"method": "r²SCAN+rVV10", "program": "dft", "energy_above_hull_meV_per_atom": 0, "band_gap_eV": 0.54, "band_gap_with_spin_orbit_eV": 0.4, "magnetic_order": "none"}, "notes_on_the_results": {"notes": ["At their nearest, the two edges' k-points lie 0.23 Å⁻¹ apart.", "The coupling changes the ground state's gap by at most a third, and on average narrows its direct gaps by under a third of the least one, so the bands are taken not to be inverted by it.", "In hindsight, the test on AgO probably shows no error of HSE06's.", "The remaining notes are on the crystal's structure and ground state.", "The ground state's band edges weren't searched for again with spin–orbit coupling, so its gap with that may be too wide."]}, "run_times": {"this_property": ["HSE06 single point with band energies, 2 runs (20 atoms): 54 s (12 k-points, bands at 11 k-points) and 57 s (18 k-points, bands at 12 k-points) on 32 vCPUs (AMD EPYC).", "HSE06 single point with band energies (20 atoms, 6 k-points, bands at 12 k-points): 61 s on 16 vCPUs (AMD EPYC).", "HSE06+SOC single point with band energies (20 atoms, 12 k-points, bands at 2 k-points): 4.5 min on 32 vCPUs (AMD EPYC).", "Together these used 3.7 vCPU-hours."]}}